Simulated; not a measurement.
{"formula": "Tl3B3Se10", "space_group": "P-1", "property": "band gap", "method": {"name": "HSE06, without phonons or spin–orbit coupling, but for the values that name the coupling", "program": "dft", "known_error": "In our tests on 150 semiconductors to which it gave 1 to 4 eV, HSE06 missed the measured gap by 0.3 eV on average, and was up to about 1 eV too narrow in ionic ones."}, "notes": ["HSE06's band edges were sought on its k-mesh, at points where the ground state's bands lie at or near their edges, and where its own levels pointed to a narrower gap. So a place that symmetry doesn't fix is usually taken from those bands, and is only rough.", "The change that spin–orbit coupling makes to the gap is from HSE06 made self-consistent with it.", "In our tests on 16 gaps under 4 eV, HSE06 with the coupling was 0.2 eV narrower than measured on average, and it can be 1 eV narrower in an ionic crystal.", "Coordinates of k are in the reciprocal axes of the conventional cell."], "caution": "The crystal's structure or ground state is in some doubt; see the notes after the results.", "values": {"band_gap_eV": 2.13, "gap_type": "indirect", "valence_top_at": "Γ", "conduction_bottom_at": "zone-boundary point k = (0.5, −0.5, 0)", "least_direct_gap_eV": 2.18, "least_direct_gap_at": "near k = (0.45, −0.32, 0.11)", "band_gap_with_spin_orbit_eV": 2.03, "least_direct_gap_with_spin_orbit_eV": 2.07}, "structure": {"cell": {"a": 7.213, "b": 8.244, "c": 14.699, "alpha": 104.66, "beta": 94.97, "gamma": 93.57}, "sites": [["Tl", "2i", 0.014, 0.3728, 0.2943], ["Tl", "2i", 0.2663, 0.9411, 0.3433], ["Tl", "2i", 0.3207, 0.6807, 0.9782], ["B", "2i", 0.1051, 0.1237, 0.9164], ["B", "2i", 0.2587, 0.2216, 0.7409], ["B", "2i", 0.3602, 0.4177, 0.5893], ["Se", "2i", 0.0688, 0.2978, 0.8388], ["Se", "2i", 0.1416, 0.2499, 0.0562], ["Se", "2i", 0.1444, 0.0184, 0.1279], ["Se", "2i", 0.157, 0.2474, 0.6107], ["Se", "2i", 0.2233, 0.5612, 0.514], ["Se", "2i", 0.2964, 0.9714, 0.7238], ["Se", "2i", 0.3409, 1.0025, 0.8891], ["Se", "2i", 0.4704, 0.7426, 0.4862], ["Se", "2i", 0.4801, 0.6511, 0.2132], ["Se", "2i", 0.4785, 0.5719, 0.7157]], "relaxed_in": "r²SCAN", "starting_structure": "a measured one from the Crystallography Open Database"}, "ground_state": {"method": "r²SCAN", "program": "dft", "energy_above_hull_meV_per_atom": 2, "band_gap_eV": 1.61, "band_gap_with_spin_orbit_eV": 1.54, "magnetic_order": "none"}, "notes_on_the_results": {"notes": ["The remaining notes are on the crystal's structure and ground state.", "Its volume ends 5% larger than in the measured structure from which it began, which is beyond the usual error."]}, "run_times": {"this_property": ["HSE06 single point with band energies, 2 runs (32 atoms): 30 s (6 k-points, bands at 3 k-points) and 54 s (12 k-points, bands at 9 k-points) on 32 vCPUs (AMD EPYC).", "HSE06+SOC single point with band energies (32 atoms, 6 k-points, bands at 3 k-points): 4.8 min on 32 vCPUs (AMD EPYC).", "Together these used 3.3 vCPU-hours."]}}